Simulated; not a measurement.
{"formula": "RbPaVO5", "space_group": "C2/c", "property": "magnetic ground state among collinear orders", "method": {"name": "r²SCAN", "program": "dft", "known_error": "On insulators without a U in our tests, it told rightly whether a magnet has a net moment or is an antiferromagnet in 124 of 135, missed measured ordered moments by 0.4 μB on average, and gave an order to 9 of 22 that really have none. Its competing phases and elements may have used any of our builds. Put on one zero, their energies agreed within 0.13 meV per atom in nine of ten, but about one magnetic run in fifty ended in another state."}, "notes": ["The moments are spins alone, and a site's is that within a sphere whose radius is about 0.4 of its atom's shortest bond.", "The values with spin–orbit coupling rest on a further run, with no atom moved and the spins started along c. All the others leave it out.", "Few compounds of Pa have been made, so a missing competing phase is likelier than usual."], "caution": "Some of these results are doubtful; see the notes after them.", "structure": {"cell": {"a": 7.528, "b": 10.04, "c": 8.051, "beta": 115.61}, "sites": [["Rb", "4e", 0, 0.3344, 0.25], ["Pa", "4a", 0, 0, 0], ["V", "4e", 0, 0.689, 0.25], ["O", "4e", 0, 0.0647, 0.25], ["O", "8f", 0.0789, 0.2025, 0.617], ["O", "8f", 0.1918, 0.422, 0.8888]], "relaxed_in": "r²SCAN", "starting_structure": "a calculated one from the Alexandria database"}, "values": {"magnetic_order": "ferromagnetic", "kind_of_order_is_decided_in_this_method": true, "net_moment_μB_per_formula_unit": 1.0, "magnetisation_T": 0.085, "site_moments_μB": {"Pa": 0.08, "V": 0.67}, "with_spin_orbit": {"sizes_of_spin_moments_μB": {"V": 0.67}, "net_spin_moment_μB_per_formula_unit": 0.99}, "without_it_on_the_same_k_points": {"sizes_of_spin_moments_μB": {"V": 0.67}, "net_spin_moment_μB_per_formula_unit": 1.0}, "list_of_orders": [{"order": "parallel spins", "energy_meV_per_magnetic_atom": 0}, {"order": "spins opposed in half of the V–V pairs at 4.33 Å and half at 5.53 Å", "energy_meV_per_magnetic_atom": 1.8}, {"order": "spins opposed in all of the V–V pairs at 4.33 Å and all at 5.53 Å", "energy_meV_per_magnetic_atom": 3.5}, {"order": "spins opposed in half of the V–V pairs at 4.33 Å and all at 5.53 Å", "energy_meV_per_magnetic_atom": 3.8}]}, "ground_state": {"method": "r²SCAN", "program": "dft", "energy_above_hull_meV_per_atom": 76}, "notes_on_the_results": {"notes": ["By their coarse meshes of k-points, the list's energies can be several meV off.", "This is the lowest state found from 12 collinear starts. The list's distances and energies, per V, are from rougher runs with fewer k-points, on the structure relaxed from parallel spins. With the full k-points, and relaxed only where that promised a gain, the best other state lies 1.8 meV per V higher. The list leaves out further states, from +4.0 up.", "Without a U, the gap in r²SCAN of a compound with moments on an open d shell can be several times too narrow."]}}